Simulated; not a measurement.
{"formula": "MgCdO2", "space_group": "R3m", "property": "point defect", "of": {"defect": "In on Cd's site"}, "method": {"name": "r²SCAN supercell at one k-point, searched from several starting structures in PBEsol, corrected for its size, and set against HSE06's band edges", "program": "VASP 6.6.1, with our DFT code for the band edges and the permittivity, and pydefect 0.10.1 for the correction"}, "notes": ["Charges from +1 to −1 were calculated, in a supercell of 64 atoms whose images lie 9.6 Å apart. There, at one mean-value k-point, away from Γ, VASP relaxed ten defect structures with PBEsol, and then, with r²SCAN, the best at each charge that the defect held. A relaxation stops, often at its first step in the second functional, once it is predicted to gain under 4 meV more in the first or 8 meV in the second, and that gain is counted. One that runs out of steps may have up to 50 meV left. The size correction (after Kumagai and Oba) uses a static permittivity of 7.1 to 8.0 by axis.", "Only the nearest neighbours are listed, so longer bonds may be left out.", "The remaining notes are on the crystal's structure and ground state.", "The gap of an oxide of Zn, Cd, In or tetravalent Sn in r²SCAN is often half the real one."], "caution": "Some of these results are doubtful; see the notes after them.", "structure": {"cell": {"a": 3.37, "c": 17.02}, "sites": [["Mg", "3a", 0, 0, 0], ["Cd", "3a", 0, 0, 0.4965], ["O", "3a", 0, 0, 0.3676], ["O", "3a", 0, 0, 0.8858]], "relaxed_in": "r²SCAN", "starting_structure": "a calculated one from the Alexandria database"}, "values": {"host_band_gap_eV": 2.17, "stable_charges": [1, 0], "transition_levels": [{"charges": "+1/0", "above_valence_band_eV": 2.12, "below_conduction_band_eV": 0.06, "kind": "shallow donor"}], "formation_energy_with_fermi_level_at_valence_band_top_eV": {"+1": -2.18, "0": -0.07}, "formation_energy_with_fermi_level_in_mid_gap_eV": -1.1, "growth_for_these_energies": {"favours_the_defect": "most", "chemical_potentials_from_elements_at_0_K_eV": {"In": -0.92, "Cd": 0.0}, "in_equilibrium_with": ["the phases into which the crystal would decompose, in its place", "elemental Cd", "solid CdO from the Materials Project", "solid CdIn₂O₄ from the Materials Project"]}}, "ground_state": {"method": "r²SCAN", "program": "our DFT code", "energy_above_hull_meV_per_atom": 153, "magnetic_order": "none"}, "notes_on_the_results": {"notes": ["Aligned by the mean electrostatic potential, HSE06's valence-band top lies 0.71 eV below r²SCAN's, and its conduction-band bottom 0.26 eV above r²SCAN's, whose gap is 1.20 eV with the supercell's settings. Unless it is said below, a deep level stays put while those edges move, so its depth changes by that edge's shift.", "The level (+1/0) is shallow: no deeper state of its electron was found by a search that began in PBEsol, and a hydrogen-like model with a calculated band mass of 0.26 free-electron masses binds it by roughly 0.059 eV.", "At a charge of +1, it has 4 O at 2.05 to 2.10 Å, where Cd had 4 O at 2.17 to 2.19 Å.", "These energies put the crystal 153 meV per atom above its competing phases of other formulas, so it is taken as level with them, which narrows the chemical potentials' range or fixes them.", "At a charge of −1 the extra electrons spread widely from each of the search's usual starting structures that settled in PBEsol, whose conduction band lies too low. So four distorted starting structures were relaxed again at a k-point where that band lies 1.06 eV higher. None gave a settled structure with those electrons localised in the gap. A DX centre isn't ruled out.", "O₂ is taken as no richer than at 1000 K and 1 bar, and all else is at 0 K. No growth is in equilibrium with so unstable a crystal. Its own atoms' chemical potentials are on average 0.15 eV higher than those that are used, and one element's may be many times that, which would shift the formation energies, but not the levels. When neutral it costs about nothing, so it mixes freely with the host.", "The remaining notes are on the crystal's structure and ground state.", "Another structure of this formula, one from OQMD in space group R-3m, lies 95 meV per atom below the crystal."], "on_the_method": {"known_error": "Twenty donors' levels were 0.15 eV from measured ones on average, but the seven deeper than 0.1 eV were 0.4 off and the worst 1.4; formation energies were 0.5 eV off for Schottky and Frenkel pairs, nearly all in halides, and a like calculation of neutral oxygen vacancies was 0.8 eV off."}}, "run_times": {"this_property": ["Our DFT code, r²SCAN single point (4 atoms, 196 k-points): 5 s on 4 vCPUs (Intel Xeon).", "Our DFT code, HSE06 single point (4 atoms, 256 k-points): 11 s on 16 vCPUs (Intel Xeon).", "Our DFT code, r²SCAN single point with band energies (4 atoms, 432 k-points, bands at 4 k-points): 5 s on 4 vCPUs (Intel Xeon).", "Our DFT code, r²SCAN DFPT Γ-point phonons, permittivity and Born charges with their ground state (4 atoms, 500 k-points, further k-points of its own for the field's response): 18 s on 16 vCPUs (Intel Xeon).", "pydefect, finite-size charge corrections, 9 runs: 3 to 4 s each on 4 vCPUs, summing to 28 s.", "Its runs, timed or not, include those on the perfect crystal, and any on an element, but not those behind its hull of competing phases."]}}